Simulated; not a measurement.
{"formula": "Na3PtF7", "space_group": "Cm", "property": "spin–orbit splittings at the band edges", "method": {"name": "r²SCAN with spin–orbit coupling", "program": "dft", "known_error": "In our tests on 11 semiconductors with no atom heavier than tellurium, r²SCAN's split-off energies were typically 5% under the measured ones (in Carrier and Wei, arXiv:cond-mat/0403409), while its gaps are usually too narrow, and its spin splittings have had only one test against measurement (Sakano et al., arXiv:1205.3005)."}, "notes": ["The bands, and so the gap, were made self-consistent with spin–orbit coupling, with no atom moved.", "Coordinates of k are in the reciprocal axes of the conventional cell.", "The remaining notes are on the crystal's structure and ground state.", "In our tests on compounds of Rh, Ir, Pd, Pt or Au with oxygen or a halogen, the gap in r²SCAN was typically 30 to 50% narrower than HSE06's, which may itself be too wide."], "structure": {"cell": {"a": 7.714, "b": 7.561, "c": 5.893, "beta": 119.61}, "sites": [["Na", "2a", 0, 0, 0], ["Na", "4b", 0.0058, 0.2653, 0.5451], ["Pt", "2a", 0.5019, 0, 0.0439], ["F", "2a", 0.3503, 0, 0.229], ["F", "2a", 0.6584, 0, 0.8658], ["F", "2a", 0.9984, 0, 0.6384], ["F", "4b", 0.1462, 0.3024, 0.2741], ["F", "4b", 0.3574, 0.1934, 0.8089]], "relaxed_in": "r²SCAN", "starting_structure": "a calculated one from the Alexandria database"}, "values": {"r²SCAN_gap_without_the_coupling_eV": 2.76, "r²SCAN_gap_with_the_coupling_eV": 2.79, "valence_top_at": "near k = (0, 0.08, 0.5)", "conduction_bottom_at": "zone-boundary point k = (1, 0, −0.5)", "valence_spin_splitting_meV": 4, "valence_spin_splitting_coefficient_α_eV_Å": "under 0.05", "conduction_spin_splitting_meV": 0, "conduction_spin_splitting_coefficient_α_eV_Å": "under 0.05"}, "ground_state": {"method": "r²SCAN", "program": "dft", "energy_above_hull_meV_per_atom": 59, "magnetic_order": "none"}, "notes_on_the_results": {"notes": ["Without the coupling, neither edge is a threefold level that lies clear of the other bands, so no split-off energy is given.", "Spins at the valence edge: the band's two branches lie 3.9 meV apart. The edge lies 0.069 Å⁻¹ from the zone-boundary point k = (0, 0, 0.5), where time reversal makes them meet, and under 1 meV higher than the band there. Near that point they have no splitting that is linear in k, or one with a coefficient under 0.05 eV Å. The fit gives about 0.029, which is too small to be resolved here.", "Spins at the conduction edge: the band's two branches lie within 1 meV of each other. Near the zone-boundary point k = (1, 0, −0.5) they have no splitting that is linear in k, or one with a coefficient under 0.05 eV Å. The fit gives about 0.028, which is too small to be resolved here."]}, "run_times": {"this_property": ["r²SCAN+SOC single point with band energies (11 atoms, 60 k-points, with a search for the band edges over many further k-points): 58 s on 16 vCPUs (Intel Xeon)."]}}